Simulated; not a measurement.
{"formula": "LaIrSiH", "space_group": "P4/nmm", "property": "orbital make-up of the electronic states", "method": {"name": "r²SCAN, with Löwdin's projections of the states", "program": "our DFT code", "known_error": "In our tests on 61 crystals, our DFT code and VASP agreed within 0.05 eV on a centre and 1 point on a share nine times in ten, but another choice of orbitals often changes a share by 10 to 60% of itself, and typically moves a centre by 0.1 eV, or by 0.3 for an early metal's d and 0.7 for a metal's p."}, "notes": ["Our DFT code projects the states on free atoms' orbitals, made orthogonal by Löwdin's method, and our own script averages over energy, so counts and shares are approximate.", "A shell's centre is the mean energy of the middle 80% of its filled states, over all its element's atoms, and its marks are the means around their 10% and 90% points. Its count includes its share of the bonds, so a formally empty shell has one too.", "Energies are from the Fermi level, and states are counted down to −12 eV, or −17 for La 5d and Si 3p. A shell may have gaps between its marks, so its centre is a mean and needn't be a level. Weight in a distant band can pull a mark far out, and the centre too.", "Densities of states are of both spins, and are converged to about 5%, except beside narrow peaks and in dips. Those at the Fermi level are averaged over about 0.1 eV, so beside a steep edge they take in its tail.", "The rest of the states lies in shells that aren't named, such as most elements' outer s, or in no orbital, as between the atoms. Most metals' empty p shells aren't projected on, so their neighbours' counts and shares take in part of that weight.", "The d shell of La is wide enough to take in part of the neighbours' states, so its weight in the filled states and at the Fermi level can be too high.", "The f shell of La is empty in the free atom, so its count is mixed in from other states, and its weight in the filled states and at the Fermi level depends much on the projection.", "These states are calculated without spin–orbit coupling, which would split Ir 5d."], "values": {"filled_shells": {"La 5d": {"electrons_per_atom": 2.0, "centre_eV": -3.04, "lower_mark_eV": -6.5, "upper_mark_eV": -0.3}, "La 4f": {"electrons_per_atom": 0.2, "centre_eV": -2.27, "lower_mark_eV": -4.9, "upper_mark_eV": -0.2}, "Ir 5d": {"electrons_per_atom": 8.0, "centre_eV": -3.59, "lower_mark_eV": -6.3, "upper_mark_eV": -1.6}, "Si 3p": {"electrons_per_atom": 2.8, "centre_eV": -3.72, "lower_mark_eV": -6.4, "upper_mark_eV": -1.1}, "H 1s": {"electrons_per_atom": 1.1, "centre_eV": -4.17, "lower_mark_eV": -5.1, "upper_mark_eV": -3.1}}, "states_at_the_fermi_level_per_eV_per_atom": 0.39, "mean_states_per_eV_per_atom_in_ranges_from_the_fermi_level": {"−1.5 to 0 eV": 0.31, "−0.3 to 0 eV": 0.39, "0 to 0.3 eV": 0.35, "0 to 1.5 eV": 0.43}, "shares_at_the_fermi_level_percent": {"La 5d": 49, "Ir 5d": 17, "Si 3p": 16, "La 4f": 7, "H 1s": 2, "the rest": 9}, "states_at_the_fermi_level_per_eV_per_atom_of_its_element": {"La 5d": 0.78, "La 4f": 0.11, "Ir 5d": 0.26, "Si 3p": 0.26, "H 1s": 0.024}}, "structure": {"origin_choice": 2, "cell": {"a": 4.099, "c": 8.049}, "sites": [["La", "2c", 0.25, 0.25, 0.332], ["Ir", "2a", 0.75, 0.25, 0], ["Si", "2c", 0.25, 0.25, 0.8451], ["H", "2b", 0.75, 0.25, 0.5]], "relaxed_in": "r²SCAN", "starting_structure": "a calculated one, made by putting other elements into a structure from the Materials Project or the Crystallography Open Database and relaxing it with the learned potential PET-OMat"}, "ground_state": {"method": "r²SCAN", "program": "our DFT code", "energy_above_hull_meV_per_atom": 0, "magnetic_order": "none"}, "notes_on_the_results": {"notes": ["Within 1.5 eV of the Fermi level the density of states, per eV and atom and averaged over about 0.1 eV, is highest (0.98) at +1.35 eV. Within 1.5 eV of the Fermi level it is lowest (0.19) at +0.65 eV."]}, "run_times": {"this_property": ["Our DFT code, r²SCAN single point with density of states (8 atoms, 405 k-points, 2,048-point k-mesh for the density of states): 33 s on 16 vCPUs (Intel Xeon)."]}}